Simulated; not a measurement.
{"defect": "a vacancy of C", "place": "1.2 Å into the 4H-SiC from interface 1, the Si face, (0001), of 4H-SiC under SiO₂", "stack": "SiO₂ on the polar faces of 4H-SiC (model 3)", "series": ["the C vacancy in a stack of SiO₂ on the polar faces of 4H-SiC (model 3), by its depth at interface 1, the Si face, (0001), of 4H-SiC under SiO₂"], "model": "The clean cell has 280 atoms and is 11.1 × 11.1 Å in the plane. It repeats 15 Å of 4H-SiC and 12 Å of amorphous SiO₂, with no vacuum. In the plane the 4H-SiC has r²SCAN's lattice constant (a = 3.078 Å). The film is one small, fully bonded network of about 2.2 g/cm³, which stands in for the glass. Interface 1 has 11 Si–O bonds to the film, with one C adatom on a hollow between three Si (the H3 site). Interface 2 has six C–Si and three C–O bonds to the film. The cell is one of 48 networks that were annealed by switching bonds under a model of springs, with eight H atoms on chosen sorts of site. The learned potential PET-MAD relaxed the lowest, and r²SCAN chose among eight for a low energy, a clean gap, a small field in the channel and a usual density. The cell was aged until 47 anneals and pushes with PET-MAD proposed nothing that r²SCAN put 0.01 eV lower. r²SCAN then relaxed its atoms and its period. A real interface has many local structures, and this is only one.", "method": "Plane-wave PAW DFT in our DFT code, with waves that fade out about a cutoff of 510 eV and end at 561, the one k-point (¼, ¼, ¼) and 0.01 eV of Gaussian smearing. The meta-GGA r²SCAN and the screened hybrid HSE06 each relaxed all the atoms, at a fixed lattice. The learned potential PET-MAD, which knows no charge, relaxed 84 starts near this site and proposed 30 forms. Rough neutral single points, and then the relaxed states' orbitals, suggested which charges could be stable with the Fermi level between about -1.6 and 4.7 eV on HSE06's scale below. No charge past ±4 was tried, nor past ±2 in a cell that differs from the clean one only by an O atom or an added H. r²SCAN relaxed the likeliest forms, and some that were built by rule, with the charge +4, +3, +2, +1, 0, −1, −2, −3 or −4. In each charge that it held, it also relaxed any new form among the lowest two that another learned potential found from those forms and 32 or more distortions. That search had two rounds, whose starts and forms are counted together, repeats included. The second had more and other distortions, and handed up to twice as many forms to r²SCAN. HSE06 relaxed the lowest of them and further starts, with the charge +2, +1, 0, −1 or −2. Each charge's lowest state was then solved again, in every functional, with a free spin and a search for lower electronic states. A charge counts only if it stays at the defect. Its periodic images are removed by this study's own solution of Komsa and Pasquarello's model, with a Gaussian charge and a fitted dipole between layers of calculated permittivity, lined up at the far atoms. As a check, HSE06 relaxed each state again in a cell of twice the area, without that search. A layer's band edges are calculated apart, in the same functional on a k-mesh, and lined up by the potential at its inner atoms. They are the bulk material's, and lack a thin layer's confinement, though a monolayer's are those of the lone sheet. A crystal's have r²SCAN's shift from spin–orbit coupling, which nothing else has, and a glass's lie in the tails of its bands. No energy has vibrations or temperature.", "known_errors": "Against 10 measured levels of dangling bonds at Si and SiC under SiO₂, HSE06 was 0.58 eV off on average (28% of the gap). That failed our check, as it did no better between like cases than predicting no change. On Si its +1/0 levels were on average 0.31 eV too low (28%), and its 0/−1 levels 0.13 eV too high (12%). On SiC those of a C adatom over a second-layer C, which may not be the measured centre, were 2.01 eV too high (62%). On the hollow site, which was tried afterwards, its +1/0 level was 0.43 eV too low (13%), and its 0/−1 level 0.92 eV too high (28%). Against 46 measured levels of main-group defects in bulk crystals, placed in the middle of such stacks' channels, HSE06 gave a value for 43, and was 0.13 eV off on average (7% of the gap). That missed our marks, but beat predicting no change between like cases. Against 24 measured levels of transition metals placed likewise, HSE06 was 0.18 eV off on average (13% of the gap). That passed our check. Against 9 measured levels in insulators, which are less surely assigned, HSE06 gave a value for 7, and was 0.54 eV off on average (8% of the insulator's calculated gap), mostly too low. That missed our marks, but beat predicting no change between like cases. Against 36 measured valence offsets at insulators, HSE06 was 0.73 eV off on average (36% of their size), mostly too low. That missed our marks, but beat predicting no change between like cases. HSE06's isotropic hyperfine couplings were a median of 22% from 9 measured ones. That missed our marks, but beat predicting no change between like cases. This stack's HSE06 barrier for holes from 4H-SiC into amorphous SiO₂, at its (0001) face, is 0.30 eV (11%) under the median of 4 laboratories' measurements, which span 1.1 eV. This stack's HSE06 barrier for electrons from the valence edge of 4H-SiC into amorphous SiO₂, at its (0001) face, is 1.05 eV (18%) under one laboratory's measurement. A 4×4 k-mesh moved r²SCAN's formation energies of seven defects by up to 0.03 eV (about 1%) in a stack on Si that is 12 Å wide, and a Si vacancy's by 0.18 eV (about 5%) in one of 11 Å. The search for forms had one round unless the method says two, and it can miss a lower one, above all in a glass. After one round, a harder search put some charge over 0.1 eV lower in r²SCAN in 18 of 70 random defects, by 0.55 eV on average (19% of those formation energies) and up to 1.3. After two, a third round did so in 8 of 50 others, by 0.47 eV on average (23% of those formation energies) and up to 1.0. A state with fewer than two unpaired electrons had our DFT code's light search for lower electronic states, and its standard one lowered none of 180 such states. In 139 defects, VASP's r²SCAN levels on the same structures differed by 0.02 eV on average (0.8% of the first layer's HSE06 gap).", "notes": ["In HSE06's charge +2 and +1 a neighbouring O has moved into the vacant site and left its own, which makes another defect. So a level between such a charge and another joins two different defects.", "A cell of twice the area moves HSE06's energy of charge −2 by -0.15 eV, so the values aren't converged to better than that."], "conventions": "Edges, levels and orbitals count from each functional's own valence edge of 4H-SiC, where that layer comes nearest to the defect. A formation energy has the Fermi level there, and exchanges atoms with graphite. A solid element has its r²SCAN structure, a dense k-mesh, and no spin unless it's Cr, Mn, Fe, Co or Ni. Atoms keep their numbers in the clean stack. The near atoms' places count from the defect's centre, with z across the layers. Each is at its periodic image nearest that, so a bond may cross the cell's edge. An IAO charge is an atom's charge in our DFT code's intrinsic atomic orbitals. A distortion includes any shift of whole layers against each other, which so small a cell can exaggerate.", "the_site_in_the_clean_stack_in_HSE06": {"atoms": [{"atom": "C155", "bonds_angstrom": ["Si 1.877", "Si 1.892", "Si 1.923", "Si 1.958"], "bond_angles_degrees": [102.7, 108.2, 108.9, 111.2, 112.5, 112.8], "iao_charge": -1.07}], "distances_between_its_neighbours_angstrom": [3.0, 3.11, 3.12, 3.16, 3.16, 3.17]}, "band_edges_eV": {"HSE06": {"4H-SiC": {"valence": 0.0, "conduction": 3.13}, "amorphous SiO₂": {"valence": -2.51, "conduction": 4.96}}, "HISS": {"4H-SiC": {"valence": 0.0, "conduction": 3.67}, "amorphous SiO₂": {"valence": -2.88, "conduction": 5.67}}, "TASK": {"4H-SiC": {"valence": 0.0, "conduction": 2.96}, "amorphous SiO₂": {"valence": -2.3, "conduction": 6.2}}, "r²SCAN": {"4H-SiC": {"valence": 0.0, "conduction": 2.6}, "amorphous SiO₂": {"valence": -2.07, "conduction": 4.3}}, "G₀W₀ from HSE06, in the bulk crystal, on HSE06's scale, with no like correction to the defect's levels": {"known_error": "G₀W₀'s edges aren't shown to be better than the hybrids'. It has no vertex terms or vibrations, its gap of Si is 1.41 eV, or 26% over the 1.12 measured at room temperature, and a start from r²SCAN made seven crystals' gaps 6 to 15% narrower.", "4H-SiC": {"valence": -0.68, "conduction": 3.01}}}, "lowest held charges as the Fermi level rises through the gap of 4H-SiC": {"HSE06": ["+2", "0", "−1", "−2"], "HISS": ["+2", "0", "−1", "−2"], "TASK": ["+2", "0", "−2"], "r²SCAN": ["+2", "0", "−1", "−2"]}, "charge_transition_levels": [{"charges": "+2/+1", "eV": {"HSE06": 1.51, "HISS": 1.85, "TASK": 1.31, "r²SCAN": 1.06}, "against 4H-SiC": {"in the gap": ["HSE06", "HISS", "TASK", "r²SCAN"]}, "in_HSE06": {"both_charges_can_be_the_lowest": false, "mass_weighted_distortion_angstrom_root_u": 2.2, "from the edges of 4H-SiC, eV": {"over_valence": 1.51, "under_conduction": 1.63}, "from the edges of amorphous SiO₂, eV": {"over_valence": 4.02, "under_conduction": 3.46}, "at the fixed atoms of charge +2": {"vertical_level_eV": 2.26, "relaxation_energy_eV": 0.75}, "at the fixed atoms of charge +1": {"vertical_level_eV": 0.56, "relaxation_energy_eV": 0.95}, "eV in a cell of twice the area": 1.4}}, {"charges": "+2/0", "eV": {"HSE06": 1.35, "HISS": 1.72, "TASK": 1.0, "r²SCAN": 0.96}, "against 4H-SiC": {"in the gap": ["HSE06", "HISS", "TASK", "r²SCAN"]}, "in_HSE06": {"both_charges_can_be_the_lowest": true, "mass_weighted_distortion_angstrom_root_u": 10.6, "note": "The two charges differ in their bonds, so the distortion and any relaxation energy include that rebonding, which may have a barrier.", "from the edges of 4H-SiC, eV": {"over_valence": 1.35, "under_conduction": 1.78}, "from the edges of amorphous SiO₂, eV": {"over_valence": 3.86, "under_conduction": 3.61}, "eV in a cell of twice the area": 1.3}}, {"charges": "+1/0", "eV": {"HSE06": 1.2, "HISS": 1.6, "TASK": 0.68, "r²SCAN": 0.85}, "against 4H-SiC": {"in the gap": ["HSE06", "HISS", "TASK", "r²SCAN"]}, "in_HSE06": {"both_charges_can_be_the_lowest": false, "mass_weighted_distortion_angstrom_root_u": 9.7, "note": "The two charges differ in their bonds, so the distortion and any relaxation energy include that rebonding, which may have a barrier.", "from the edges of 4H-SiC, eV": {"over_valence": 1.2, "under_conduction": 1.94}, "from the edges of amorphous SiO₂, eV": {"over_valence": 3.71, "under_conduction": 3.76}, "at the fixed atoms of charge +1": {"vertical_level_eV": 2.51, "relaxation_energy_eV": 1.31}, "at the fixed atoms of charge 0": {"vertical_level_eV": 0.16, "relaxation_energy_eV": 1.04}, "eV in a cell of twice the area": 1.21}}, {"charges": "0/−1", "eV": {"HSE06": 2.79, "HISS": 3.22, "TASK": 2.56, "r²SCAN": 2.32}, "against 4H-SiC": {"in the gap": ["HSE06", "HISS", "TASK", "r²SCAN"]}, "in_HSE06": {"both_charges_can_be_the_lowest": true, "from the edges of 4H-SiC, eV": {"over_valence": 2.79, "under_conduction": 0.35}, "from the edges of amorphous SiO₂, eV": {"over_valence": 5.29, "under_conduction": 2.18}, "at the fixed atoms of charge 0": {"vertical_level_eV": 3.45, "relaxation_energy_eV": 0.67}, "at the fixed atoms of charge −1": {"vertical_level_eV": 1.85, "relaxation_energy_eV": 0.93}, "eV in a cell of twice the area": 2.78}}, {"charges": "−1/−2", "eV": {"HSE06": 2.87, "HISS": 3.29, "TASK": 2.55, "r²SCAN": 2.49}, "against 4H-SiC": {"in the gap": ["HSE06", "HISS", "TASK", "r²SCAN"]}, "in_HSE06": {"both_charges_can_be_the_lowest": true, "mass_weighted_distortion_angstrom_root_u": 3.4, "note": "The two charges differ in their bonds, so the distortion and any relaxation energy include that rebonding, which may have a barrier.", "from the edges of 4H-SiC, eV": {"over_valence": 2.87, "under_conduction": 0.26}, "from the edges of amorphous SiO₂, eV": {"over_valence": 5.38, "under_conduction": 2.09}, "at the fixed atoms of charge −1": {"vertical_level_eV": 3.61}, "at the fixed atoms of charge −2": {"vertical_level_eV": 2.04, "relaxation_energy_eV": 0.84}, "eV in a cell of twice the area": 2.76}}], "U = E(q+1) + E(q−1) − 2E(q), in eV, by q": {"+1": {"HSE06": -0.31, "HISS": -0.24, "TASK": -0.63, "r²SCAN": -0.22}, "0": {"HSE06": 1.59, "HISS": 1.61, "TASK": 1.88, "r²SCAN": 1.47}, "−1": {"HSE06": 0.09, "HISS": 0.08, "TASK": -0.02, "r²SCAN": 0.17}}, "charge_states": [{"charge": "+2", "formation_energy_eV": {"HSE06": 1.51, "HISS": 1.25, "r²SCAN": 2.31}, "in_HSE06": {"net_spin_moment_mu_B": 0, "atoms": [{"atom": "Si173", "bonds_angstrom": {"C158": 1.849, "C161": 1.911, "O254": 1.962, "Si211": 2.586}, "bond_angles_degrees": [96.2, 103.6, 108.6, 110.1, 118.0, 119.8], "iao_charge": 0.82, "iao_charge_in_the_clean_stack": 1.29}, {"atom": "Si171", "bonds_angstrom": {"O264": 1.613, "C156": 1.866, "O254": 1.866, "C153": 1.871}, "bond_angles_degrees": [103.2, 103.3, 108.3, 110.8, 115.2, 116.0], "iao_charge": 1.4, "iao_charge_in_the_clean_stack": 1.27}, {"atom": "Si168", "bonds_angstrom": {"O253": 1.643, "C152": 1.862, "O254": 1.869, "C154": 1.885}, "bond_angles_degrees": [102.9, 106.9, 109.2, 109.8, 113.8, 114.2], "iao_charge": 1.4, "iao_charge_in_the_clean_stack": 1.26}, {"atom": "Si140", "bonds_angstrom": {"C123": 1.798, "C127": 1.8, "C128": 1.8}, "bond_angles_degrees": [118.9, 119.6, 119.9], "iao_charge": 1.19, "iao_charge_in_the_clean_stack": 1.05}, {"atom": "Si211", "bonds_angstrom": {"O269": 1.597, "O257": 1.611, "O229": 1.629, "Si173": 2.586}, "bond_angles_degrees": [102.0, 104.9, 106.4, 109.3, 110.8, 121.9], "iao_charge": 1.48, "iao_charge_in_the_clean_stack": 1.84}, {"atom": "O254", "bonds_angstrom": {"Si171": 1.866, "Si168": 1.869, "Si173": 1.962}, "bond_angles_degrees": [116.3, 118.5, 121.7], "iao_charge": -0.79, "iao_charge_in_the_clean_stack": -0.91}], "distances_across_the_defect_angstrom": {"Si173–Si171": 3.25, "Si171–Si168": 3.26, "Si173–Si168": 3.29, "Si171–Si140": 3.71, "Si173–Si140": 3.74, "Si168–Si140": 3.77}, "new_bonds_angstrom": {"Si168–O254": 1.87, "Si171–O254": 1.87, "Si173–Si211": 2.59}, "broken_bonds_angstrom": {"Si211–O254": 3.41}, "largest_move_of_a_host_atom_angstrom": {"within 5 Å": 2.55, "beyond": 0.3}, "localised_orbitals": [{"eV": 2.06, "spin": "both", "filling": 0.0, "share_on_the_near_atoms": 0.59, "largest_shares": {"Si140": 0.21, "O254": 0.08, "Si173": 0.06, "C128": 0.04}}], "included_correction_for_periodic_images_eV": 0.34, "near_atoms_angstrom": {"O254": [-0.03, -0.02, 0.51], "Si171": [-1.28, 1.35, 0.7], "Si168": [-0.5, -1.82, 0.73], "Si173": [1.86, 0.48, 0.72], "Si140": [0.02, 0.04, -2.51], "C154": [0.92, -2.85, 0.05], "C153": [-2.89, 0.79, -0.06], "C152": [-2.13, -2.13, -0.12], "C158": [2.93, -0.68, -0.24], "C161": [2.14, 2.17, -0.13], "O264": [-1.3, 1.62, 2.29], "C156": [-0.76, 3.0, 0.0], "C123": [-1.7, -0.45, -2.64], "C128": [0.45, 1.78, -2.63], "C127": [1.31, -1.21, -2.67], "O253": [-0.85, -2.11, 2.31], "Si139": [0.88, -2.9, -1.95], "O269": [0.35, 0.2, 3.66], "Si211": [1.9, 0.32, 3.3], "O257": [2.6, -0.91, 4.07], "O229": [2.4, 1.74, 3.92]}}, "change of HSE06's formation energy in a cell of twice the area, eV": 0.06, "higher_forms_without_the_electronic_search": {"r²SCAN": [{"eV_higher": 0.72, "net_spin_moment_mu_B": 0}, {"eV_higher": 0.82, "net_spin_moment_mu_B": 0, "new_bonds_angstrom": {"Si140–Si171": 2.42, "Si168–O264": 1.82, "Si173–O264": 1.88}, "broken_bonds_angstrom": {"Si217–O264": 3.9}}]}}, {"charge": "+1", "formation_energy_eV": {"HSE06": 3.02, "HISS": 3.1, "r²SCAN": 3.37}, "in_HSE06": {"net_spin_moment_mu_B": 1, "atoms": [{"atom": "Si173", "bonds_angstrom": {"C158": 1.853, "C161": 1.917, "O254": 1.94, "Si211": 2.568}, "bond_angles_degrees": [90.3, 103.1, 112.5, 113.8, 118.1, 119.2], "iao_charge": 0.82, "iao_charge_in_the_clean_stack": 1.29}, {"atom": "Si171", "bonds_angstrom": {"O264": 1.626, "O254": 1.861, "C156": 1.873, "C153": 1.875}, "bond_angles_degrees": [99.3, 103.0, 110.0, 111.2, 114.7, 118.2], "iao_charge": 1.38, "iao_charge_in_the_clean_stack": 1.27}, {"atom": "Si168", "bonds_angstrom": {"O253": 1.65, "O254": 1.829, "C152": 1.87, "C154": 1.891}, "bond_angles_degrees": [102.7, 105.5, 109.4, 112.4, 112.6, 113.9], "iao_charge": 1.39, "iao_charge_in_the_clean_stack": 1.26}, {"atom": "Si140", "bonds_angstrom": {"C128": 1.855, "C123": 1.856, "C127": 1.858}, "bond_angles_degrees": [112.9, 113.1, 113.7], "iao_charge": 0.78, "iao_charge_in_the_clean_stack": 1.05}, {"atom": "Si211", "bonds_angstrom": {"O269": 1.6, "O257": 1.619, "O229": 1.634, "Si173": 2.568}, "bond_angles_degrees": [102.3, 104.3, 105.6, 109.9, 110.6, 122.4], "iao_charge": 1.45, "iao_charge_in_the_clean_stack": 1.84}, {"atom": "O254", "bonds_angstrom": {"Si168": 1.829, "Si171": 1.861, "Si173": 1.94}, "bond_angles_degrees": [116.7, 120.3, 123.0], "iao_charge": -0.78, "iao_charge_in_the_clean_stack": -0.91}], "distances_across_the_defect_angstrom": {"Si173–Si171": 3.24, "Si171–Si168": 3.24, "Si173–Si168": 3.27, "Si171–Si140": 3.43, "Si173–Si140": 3.45, "Si168–Si140": 3.52}, "new_bonds_angstrom": {"Si168–O254": 1.83, "Si171–O254": 1.86, "Si173–Si211": 2.57}, "broken_bonds_angstrom": {"Si211–O254": 3.23}, "largest_move_of_a_host_atom_angstrom": {"within 5 Å": 2.41, "beyond": 0.29}, "hirshfeld_spins": {"Si140": 0.43, "O254": 0.09}, "hyperfine_couplings_MHz": [{"atom": "Si140", "isotope": "Si-29", "isotropic": -341.3, "principal_values": [-473.7, -275.3, -275.0]}, {"atom": "O254", "isotope": "O-17", "isotropic": -110.0, "principal_values": [-134.1, -97.9, -97.9]}, {"atom": "C128", "isotope": "C-13", "isotropic": 19.7, "principal_values": [15.1, 15.4, 28.8]}, {"atom": "C123", "isotope": "C-13", "isotropic": 18.4, "principal_values": [13.9, 14.2, 27.0]}], "localised_orbitals": [{"eV": 0.71, "spin": "up", "filling": 1.0, "share_on_the_near_atoms": 0.78, "largest_shares": {"Si140": 0.39, "O254": 0.1, "C128": 0.07, "C123": 0.06}}, {"eV": 2.42, "spin": "down", "filling": 0.0, "share_on_the_near_atoms": 0.65, "largest_shares": {"Si140": 0.23, "O254": 0.09, "Si173": 0.07, "Si171": 0.04}}], "included_correction_for_periodic_images_eV": 0.12, "near_atoms_angstrom": {"O254": [-0.02, -0.04, 0.74], "Si171": [-1.27, 1.34, 0.72], "Si168": [-0.5, -1.81, 0.76], "Si173": [1.85, 0.47, 0.73], "Si140": [0.03, 0.05, -2.18], "C153": [-2.89, 0.78, -0.06], "C154": [0.92, -2.85, 0.06], "C152": [-2.12, -2.13, -0.11], "C158": [2.93, -0.68, -0.24], "C161": [2.13, 2.16, -0.13], "C156": [-0.75, 2.99, 0.01], "O264": [-1.36, 1.64, 2.32], "C123": [-1.7, -0.44, -2.66], "C127": [1.3, -1.2, -2.69], "C128": [0.45, 1.79, -2.66], "O253": [-0.86, -2.15, 2.34], "Si139": [0.89, -2.88, -1.96], "O269": [0.36, 0.24, 3.67], "Si211": [1.91, 0.34, 3.29], "O257": [2.59, -0.91, 4.07], "O229": [2.44, 1.75, 3.92]}}, "change of HSE06's formation energy in a cell of twice the area, eV": -0.05, "higher_forms_without_the_electronic_search": {"HSE06": [{"eV_higher": 0.15, "net_spin_moment_mu_B": 1}], "r²SCAN": [{"eV_higher": 0.1, "net_spin_moment_mu_B": 1}, {"eV_higher": 0.18, "net_spin_moment_mu_B": 1, "new_bonds_angstrom": {"Si140–O254": 1.85, "Si171–O254": 1.82}, "broken_bonds_angstrom": {"Si211–O254": 3.92}}, {"eV_higher": 0.4, "net_spin_moment_mu_B": 1, "new_bonds_angstrom": {"Si140–O254": 1.98, "Si168–O254": 1.91, "Si171–O254": 1.82, "Si173–Si211": 2.48}, "broken_bonds_angstrom": {"Si173–O254": 2.7, "Si211–O254": 4.14}}]}}, {"charge": "0", "formation_energy_eV": {"HSE06": 4.22, "HISS": 4.7, "r²SCAN": 4.22}, "in_HSE06": {"net_spin_moment_mu_B": 0, "atoms": [{"atom": "Si173", "bonds_angstrom": {"O254": 1.675, "C158": 1.827, "C161": 1.874, "Si140": 2.618}, "bond_angles_degrees": [95.4, 96.6, 102.3, 110.5, 110.9, 139.2], "iao_charge": 1.01, "iao_charge_in_the_clean_stack": 1.29}, {"atom": "Si171", "bonds_angstrom": {"O264": 1.656, "C153": 1.892, "C156": 1.999}, "bond_angles_degrees": [97.7, 103.5, 117.0], "iao_charge": 0.96, "iao_charge_in_the_clean_stack": 1.27}, {"atom": "Si168", "bonds_angstrom": {"O253": 1.676, "C152": 1.882, "C154": 2.029}, "bond_angles_degrees": [103.2, 106.0, 108.5], "iao_charge": 0.92, "iao_charge_in_the_clean_stack": 1.26}, {"atom": "Si140", "bonds_angstrom": {"C128": 1.872, "C127": 1.873, "C123": 1.945, "Si173": 2.618}, "bond_angles_degrees": [93.7, 94.8, 105.5, 105.6, 112.9, 143.3], "iao_charge": 0.72, "iao_charge_in_the_clean_stack": 1.05}], "distances_across_the_defect_angstrom": {"Si173–Si140": 2.62, "Si171–Si168": 2.87, "Si173–Si171": 3.12, "Si173–Si168": 3.23, "Si171–Si140": 3.3, "Si168–Si140": 3.43}, "new_bonds_angstrom": {"Si140–Si173": 2.62}, "largest_move_of_a_host_atom_angstrom": {"within 5 Å": 0.44, "beyond": 0.27}, "localised_orbitals": [{"eV": 0.41, "spin": "both", "filling": 1.0, "share_on_the_near_atoms": 0.82, "largest_shares": {"Si168": 0.16, "Si140": 0.13, "Si171": 0.12, "Si173": 0.1}}, {"eV": 3.24, "spin": "both", "filling": 0.0, "share_on_the_near_atoms": 0.68, "largest_shares": {"Si171": 0.19, "Si168": 0.15, "C156": 0.07, "Si173": 0.06}}], "included_correction_for_periodic_images_eV": 0.0, "near_atoms_angstrom": {"Si173": [1.69, 0.46, 0.14], "Si171": [-1.29, 1.12, 0.78], "Si168": [-0.64, -1.67, 0.85], "Si140": [0.19, 0.08, -1.97], "O254": [1.63, 0.21, 1.8], "C154": [0.87, -2.78, 0.09], "C156": [-0.77, 2.9, 0.03], "C123": [-1.59, -0.42, -2.55], "C153": [-2.96, 0.77, -0.05], "C152": [-2.19, -2.18, -0.09], "C158": [3.01, -0.7, -0.38], "C161": [2.17, 2.23, -0.24], "O264": [-1.32, 1.56, 2.37], "C127": [1.34, -1.21, -2.71], "C128": [0.48, 1.79, -2.67], "O253": [-0.95, -2.19, 2.41], "Si139": [0.9, -2.87, -1.94]}}, "change of HSE06's formation energy in a cell of twice the area, eV": -0.04, "higher_forms_without_the_electronic_search": {"r²SCAN": [{"eV_higher": 0.37, "net_spin_moment_mu_B": 0, "new_bonds_angstrom": {"Si168–O254": 1.67, "Si171–O254": 1.68}, "broken_bonds_angstrom": {"Si173–O254": 2.52, "Si211–O254": 3.26}}, {"eV_higher": 0.49, "net_spin_moment_mu_B": 0, "new_bonds_angstrom": {"Si168–O254": 1.67, "Si173–Si211": 2.51}, "broken_bonds_angstrom": {"Si211–O254": 2.98}}, {"eV_higher": 0.74, "net_spin_moment_mu_B": 0}]}}, {"charge": "−1", "formation_energy_eV": {"HSE06": 7.0, "HISS": 7.91, "r²SCAN": 6.54}, "in_HSE06": {"net_spin_moment_mu_B": 1, "atoms": [{"atom": "Si173", "bonds_angstrom": {"O254": 1.707, "C161": 1.942, "C158": 1.947, "Si140": 2.549}, "bond_angles_degrees": [92.3, 92.7, 96.5, 100.5, 106.4, 155.1], "iao_charge": 0.89, "iao_charge_in_the_clean_stack": 1.29}, {"atom": "Si171", "bonds_angstrom": {"O264": 1.68, "C156": 1.946, "C153": 1.993}, "bond_angles_degrees": [101.3, 101.8, 110.2], "iao_charge": 0.84, "iao_charge_in_the_clean_stack": 1.27}, {"atom": "Si168", "bonds_angstrom": {"O253": 1.694, "C152": 1.915, "C154": 1.975}, "bond_angles_degrees": [101.3, 108.2, 110.4], "iao_charge": 0.82, "iao_charge_in_the_clean_stack": 1.26}, {"atom": "Si140", "bonds_angstrom": {"C127": 1.882, "C128": 1.894, "C123": 1.945, "Si173": 2.549}, "bond_angles_degrees": [96.2, 98.4, 104.7, 105.5, 112.5, 138.8], "iao_charge": 0.67, "iao_charge_in_the_clean_stack": 1.05}], "distances_across_the_defect_angstrom": {"Si173–Si140": 2.55, "Si173–Si171": 2.71, "Si173–Si168": 3.0, "Si171–Si168": 3.08, "Si171–Si140": 3.25, "Si168–Si140": 3.4}, "new_bonds_angstrom": {"Si140–Si173": 2.55}, "largest_move_of_a_host_atom_angstrom": {"within 5 Å": 0.41, "beyond": 0.27}, "hirshfeld_spins": {"Si168": 0.27, "Si171": 0.16, "Si173": 0.12, "C156": 0.06}, "hyperfine_couplings_MHz": [{"atom": "Si168", "isotope": "Si-29", "isotropic": -543.5, "principal_values": [-616.0, -508.2, -506.3]}, {"atom": "Si171", "isotope": "Si-29", "isotropic": -267.4, "principal_values": [-307.4, -251.0, -243.7]}, {"atom": "C156", "isotope": "C-13", "isotropic": 60.2, "principal_values": [53.6, 53.9, 73.1]}, {"atom": "C154", "isotope": "C-13", "isotropic": 46.7, "principal_values": [40.4, 40.7, 59.1]}], "localised_orbitals": [{"eV": 1.17, "spin": "up", "filling": 1.0, "share_on_the_near_atoms": 0.83, "largest_shares": {"Si140": 0.18, "Si168": 0.16, "Si173": 0.1, "Si171": 0.1}}, {"eV": 1.46, "spin": "down", "filling": 1.0, "share_on_the_near_atoms": 0.84, "largest_shares": {"Si140": 0.17, "Si171": 0.15, "Si168": 0.14, "Si173": 0.1}}, {"eV": 2.13, "spin": "up", "filling": 1.0, "share_on_the_near_atoms": 0.83, "largest_shares": {"Si168": 0.21, "Si171": 0.18, "Si173": 0.11, "C156": 0.07}}, {"eV": 3.51, "spin": "down", "filling": 0.0, "share_on_the_near_atoms": 0.73, "largest_shares": {"Si168": 0.21, "Si171": 0.14, "Si173": 0.1, "C156": 0.06}}], "included_correction_for_periodic_images_eV": 0.09, "near_atoms_angstrom": {"Si173": [1.42, 0.44, 0.22], "Si171": [-1.1, 1.27, 0.76], "Si140": [0.18, 0.06, -1.97], "Si168": [-0.53, -1.76, 0.82], "O254": [1.76, 0.2, 1.87], "C153": [-2.87, 0.79, -0.04], "C158": [2.91, -0.68, -0.34], "C154": [0.9, -2.88, 0.05], "C161": [2.12, 2.2, -0.23], "C152": [-2.16, -2.17, -0.09], "C123": [-1.61, -0.43, -2.58], "C156": [-0.79, 3.03, 0.0], "O264": [-1.28, 1.64, 2.39], "C128": [0.46, 1.8, -2.68], "C127": [1.33, -1.22, -2.73], "O253": [-0.89, -2.25, 2.39], "Si139": [0.9, -2.89, -1.95]}}, "change of HSE06's formation energy in a cell of twice the area, eV": -0.04, "higher_forms_without_the_electronic_search": {"r²SCAN": [{"eV_higher": 0.59, "net_spin_moment_mu_B": 1, "new_bonds_angstrom": {"Si168–O254": 1.64, "Si171–O254": 1.66}, "broken_bonds_angstrom": {"Si173–O254": 2.67, "Si211–O254": 3.4}}, {"eV_higher": 1.11, "net_spin_moment_mu_B": 1, "new_bonds_angstrom": {"Si140–Si173": 2.6}}, {"eV_higher": 1.15, "net_spin_moment_mu_B": 1, "new_bonds_angstrom": {"Si168–O254": 1.65, "Si173–Si211": 2.52}, "broken_bonds_angstrom": {"Si211–O254": 2.78}}]}}, {"charge": "−2", "formation_energy_eV": {"HSE06": 9.87, "HISS": 11.21, "r²SCAN": 9.03}, "in_HSE06": {"net_spin_moment_mu_B": 0, "atoms": [{"atom": "Si173", "bonds_angstrom": {"O254": 1.744, "C158": 2.181, "C161": 2.222, "Si171": 2.431, "Si140": 2.49, "Si168": 2.498}, "iao_charge": 0.64, "iao_charge_in_the_clean_stack": 1.29}, {"atom": "Si171", "bonds_angstrom": {"O264": 1.699, "C156": 1.887, "C153": 2.021, "Si173": 2.431}, "bond_angles_degrees": [103.5, 103.7, 103.9, 107.8, 110.5, 125.2], "iao_charge": 0.84, "iao_charge_in_the_clean_stack": 1.27}, {"atom": "Si168", "bonds_angstrom": {"O253": 1.724, "C154": 1.921, "C152": 1.98, "Si173": 2.498}, "bond_angles_degrees": [95.0, 96.7, 108.4, 111.7, 120.1, 125.0], "iao_charge": 0.79, "iao_charge_in_the_clean_stack": 1.26}, {"atom": "Si140", "bonds_angstrom": {"C127": 1.903, "C128": 1.907, "C123": 1.939, "Si173": 2.49}, "bond_angles_degrees": [101.7, 101.9, 104.5, 105.2, 110.7, 132.2], "iao_charge": 0.64, "iao_charge_in_the_clean_stack": 1.05}], "distances_across_the_defect_angstrom": {"Si173–Si171": 2.43, "Si173–Si140": 2.49, "Si173–Si168": 2.5, "Si171–Si140": 3.23, "Si171–Si168": 3.25, "Si168–Si140": 3.28}, "new_bonds_angstrom": {"Si140–Si173": 2.49, "Si168–Si173": 2.5, "Si171–Si173": 2.43}, "largest_move_of_a_host_atom_angstrom": {"within 5 Å": 0.75, "beyond": 0.17}, "localised_orbitals": [{"eV": 1.67, "spin": "both", "filling": 1.0, "share_on_the_near_atoms": 0.83, "largest_shares": {"Si140": 0.24, "Si173": 0.15, "Si168": 0.09, "Si171": 0.07}}, {"eV": 2.32, "spin": "both", "filling": 1.0, "share_on_the_near_atoms": 0.81, "largest_shares": {"Si168": 0.17, "Si171": 0.15, "Si173": 0.13, "C161": 0.08}}], "included_correction_for_periodic_images_eV": 0.4, "near_atoms_angstrom": {"Si173": [1.06, 0.28, 0.35], "Si171": [-1.07, 1.4, 0.73], "Si168": [-0.33, -1.76, 0.74], "Si140": [0.13, 0.05, -1.95], "O254": [1.78, 0.26, 1.93], "C153": [-2.84, 0.82, -0.04], "C152": [-2.09, -2.12, -0.1], "C158": [2.88, -0.72, -0.32], "C161": [2.09, 2.16, -0.22], "C123": [-1.63, -0.43, -2.61], "C154": [0.96, -2.98, 0.0], "O264": [-1.29, 1.71, 2.38], "C156": [-0.8, 3.12, -0.01], "C128": [0.45, 1.79, -2.68], "C127": [1.32, -1.22, -2.72], "O253": [-0.78, -2.21, 2.35], "Si139": [0.92, -2.91, -1.96]}}, "change of HSE06's formation energy in a cell of twice the area, eV": -0.15, "higher_forms_without_the_electronic_search": {"HSE06": [{"eV_higher": 0.1, "net_spin_moment_mu_B": 0, "new_bonds_angstrom": {"Si168–Si171": 2.51, "Si171–Si173": 2.41}}], "r²SCAN": [{"eV_higher": 0.06, "net_spin_moment_mu_B": 0, "new_bonds_angstrom": {"Si168–Si171": 2.49, "Si171–Si173": 2.4}}, {"eV_higher": 1.06, "net_spin_moment_mu_B": 0, "new_bonds_angstrom": {"Si168–O254": 1.59, "Si171–Si173": 2.62, "Si171–O254": 1.7, "Si173–Si211": 2.63}, "broken_bonds_angstrom": {"Si173–O254": 2.77, "Si211–O254": 3.47}}]}}], "to_add_to_HSE06's_formation_energies_eV": {"with C from 4H-SiC that is in equilibrium with the element Si": -0.55}, "charges_tried_and_not_held": {"r²SCAN": {"+4": "a hole lay in the stack's own filled states, wholly or in part", "+3": "a hole lay in the stack's own filled states, wholly or in part", "−3": "an electron lay in the stack's own empty states, wholly or in part", "−4": "an electron lay in the stack's own empty states, wholly or in part"}}, "agreement_of_the_functionals": {"formation_energies_of_one_sign": "5 of 5"}, "run_times": ["r²SCAN relaxation in our DFT code, 66 runs (279 to 280 atoms): 40 to 825 s each on 16 vCPUs (AMD EPYC, AMD EPYC 9755, Intel Xeon, Intel Xeon 6975P-C, Intel Xeon Platinum 8488C).", "search of the defect's forms with the learned potential PET-MAD, 2 runs (279 atoms): 469 to 543 s each on 16 vCPUs (AMD EPYC).", "r²SCAN single point with a search for lower states in our DFT code, 6 runs (279 to 280 atoms): 90 to 414 s each on 16 vCPUs (AMD EPYC, Intel Xeon).", "r²SCAN rough single points on the proposed forms in our DFT code, 4 runs (279 atoms): 66 to 124 s each on 16 vCPUs (AMD EPYC).", "relaxations with a learned potential, and not DFT, 10 runs (279 atoms): 8 to 17 s each on one shared H100.", "HSE06 relaxation in our DFT code, 8 runs (279 to 280 atoms): 235 to 1,165 s each on 16 vCPUs (AMD EPYC, AMD EPYC 9755, Intel Xeon).", "HSE06 single point with a search for lower states in our DFT code (280 atoms): 31 s on one H200.", "HSE06 single point with a search for lower states in our DFT code, 13 runs (279 atoms): 440 to 1,562 s each on 32 vCPUs (AMD EPYC, Intel Xeon).", "HISS single point with a search for lower states in our DFT code, 5 runs (279 atoms): 681 to 1,785 s each on 32 vCPUs (AMD EPYC, Intel Xeon).", "HISS single point with a search for lower states in our DFT code (280 atoms): 70 s on one H200.", "TASK single point with a search for lower states in our DFT code, 6 runs (279 to 280 atoms): 89 to 272 s each on 16 vCPUs (AMD EPYC, Intel Xeon, Intel Xeon 6975P-C).", "HSE06 relaxation in our DFT code (560 atoms): 70 s on one H200.", "HSE06 relaxation in our DFT code, 5 runs (559 atoms): 40 to 86 s each on one H100."]}